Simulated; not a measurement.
{"formula": "Cs4Rb2ZnCoO5", "space_group": "Cm", "property": "refractive index and optical absorption", "method": {"name": "r²SCAN+U by independent particles, moved to HSE06's gap, without excitons, local fields, phonons or spin–orbit coupling", "program": "dft", "known_error": "We have no test on magnets, and in our tests on 54 other crystals with direct gaps over 1.2 eV, it missed the refractive index measured below the gap by 3% on average."}, "notes": ["In a magnet one shift for all transitions is crude, and those within an ion's own shell, which colour many such crystals, are missing.", "The onsets share the error of HSE06's gap. In our tests on 44 magnetic insulators of 3d metals, HSE06 missed the measured gap, mostly an edge of absorption, by 0.7 eV on average, and was usually too wide.", "The remaining notes are on the crystal's structure and ground state.", "In our tests on oxides, the gap in r²SCAN with a U missed measured ones by 0.5 eV on average, and was about as often too wide as too narrow.", "r²SCAN+U can choose the wrong magnetic order, or give one to a crystal that really has none."], "caution": "The crystal's structure or ground state is in some doubt; see the notes after the results.", "structure": {"cell": {"a": 7.215, "b": 12.256, "c": 7.108, "beta": 93.32}, "sites": [["Cs", "2a", 0, 0, 0], ["Cs", "2a", 0.3246, 0, 0.6215], ["Cs", "4b", 0.1676, 0.262, 0.3183], ["Rb", "4b", 0.1647, 0.2788, 0.8156], ["Zn", "2a", 0.8559, 0, 0.5098], ["Co", "2a", 0.4638, 0, 0.1144], ["O", "2a", 0.6566, 0, 0.3194], ["O", "4b", 0.3785, 0.1326, 0.0313], ["O", "4b", 0.455, 0.3673, 0.6039]], "relaxed_in": "r²SCAN+U (U = 2.3 eV on Co)", "starting_structure": "a calculated one from the Open Quantum Materials Database"}, "values": {"refractive_index_at_long_wavelengths": 1.84, "electronic_permittivity": 3.4, "refractive_index_at_589_nm": 1.91, "refractive_index_at_589_nm_by_polarisation": {"at 40° from c": 1.87, "along b": 1.91, "at 43° from a": 1.94}, "birefringence_at_long_wavelengths": 0.052, "birefringence_at_589_nm": 0.073, "abbe_number": null, "onset_of_direct_absorption_at_1_per_μm_eV": 2.99, "onset_above_band_gap_eV": 0.33, "onset_of_direct_absorption_at_10_per_μm_eV": 3.96, "direct_absorption_at_589_nm_per_μm": 0, "efficiency_of_an_ideal_solar_cell_0.5_μm_thick_by_direct_absorption_percent": 4.4}, "ground_state": {"method": "r²SCAN+U", "program": "dft", "energy_above_hull_meV_per_atom": 0, "magnetic_order": "antiferromagnetic", "kind_of_order_is_decided_in_this_method": false}, "notes_on_the_results": {"notes": ["Every transition is moved up by 0.67 eV, which makes the least direct gap 2.66 eV, as in HSE06. That is also its band gap.", "The transition across r²SCAN+U's least direct gap is weak: its Kane energy 2|p|²/m is 0.01 eV, as a mean over polarisations. No transition at that point up to 3.0 eV higher has a mean Kane energy of 1 eV.", "Direct absorption that is under 1 per μm, but can still matter in a thick piece, begins at the least direct gap of 2.66 eV.", "Some polarisation reaches 1 per μm at 2.88 eV, and at 3.50 eV all of them do, a spread of 0.62 eV. The first polarisation lies at 44° from a and the last at 39° from c, 88° apart.", "Up to 10 eV, the mean ε₂, smoothed by 0.1 eV, has peaks of 2.9 at 5.4 eV, 2.8 at 6.0 eV and 2.6 at 6.8 eV.", "The mean index rises by 0.0597 from 656 to 486 nm, for an Abbe number of 15.2, which doesn't count, since the crystal absorbs at or near those wavelengths.", "Sunlight (AM1.5G) offers 4.4 mA/cm² above the band gap of 2.66 eV, of which a film 500 nm thick on a mirror, with no reflection at its front, absorbs 2.0. With only the radiative loss of a perfect absorber with that gap, a film's efficiency would be 4.4%.", "The remaining notes are on the crystal's structure and ground state.", "The crystal's relaxation moved far from the starting structure.", "The magnetic order is undecided, since the lowest states are too close to rank with confidence. The spins lie 7.1 Å or more apart and hardly couple, so they would be paramagnetic at all but the lowest temperatures.", "The gap depends on the order: in r²SCAN+U and on the same k-points, another state, with a net moment of 3.0 μB per formula unit, has a gap that is 0.08 eV narrower."]}, "run_times": {"this_property": ["HSE06 single point with band energies (26 atoms, 12 k-points, bands at 6 k-points, spin-polarised): 50 s on 32 vCPUs (AMD EPYC).", "r²SCAN+U single point with independent-particle optics (26 atoms, 64 k-points, 32-point k-mesh for the optics, 238 bands, k·p interpolation between the k-points, spin-polarised): 7.5 min on 16 vCPUs (Intel Xeon).", "r²SCAN+U single point with independent-particle optics (26 atoms, 64 k-points, 1 k-point for the optics, 55 empty bands, spin-polarised): 4.6 min on 16 vCPUs (Intel Xeon).", "Together these used 3.7 vCPU-hours."]}}